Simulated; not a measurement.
{"formula": "K3CeAc3O8", "space_group": "R-3m", "property": "refractive index and optical absorption", "method": {"name": "r²SCAN with spin–orbit coupling, by independent particles, with the shift that would give HSE06's gap without the coupling, and without excitons, local fields or phonons", "program": "dft", "known_error": "In our tests it missed 15 measured gaps of compounds of Tl, Pb or Bi by 0.4 eV on average, mostly too low, and eight refractive indices were 4% too high."}, "notes": ["Each transition is smeared by 0.1 eV, which limits how well an onset is placed.", "r²SCAN misplaces the f levels of Ce, so the transitions from or to them are unreliable.", "The remaining notes are on the crystal's structure and ground state.", "The gap in r²SCAN is typically 20 to 30% too narrow, by our tests.", "With spin–orbit coupling a gap in r²SCAN is usually too narrow, so it needn't be nearer the real one than the gap without."], "structure": {"cell": {"a": 7.579, "c": 18.739}, "sites": [["K", "9d", 0.5, 0, 0.5], ["Ce", "3a", 0, 0, 0], ["Ac", "9e", 0.5, 0, 0], ["O", "6c", 0, 0, 0.2676], ["O", "18h", 0.1518, 0.8482, 0.0598]], "relaxed_in": "r²SCAN", "starting_structure": "a calculated one from the Alexandria database"}, "values": {"refractive_index_at_long_wavelengths": 1.79, "electronic_permittivity": 3.19, "refractive_index_at_589_nm": 1.82, "refractive_index_at_589_nm_by_polarisation": {"across c": 1.86, "along c": 1.73}, "birefringence_at_long_wavelengths": 0.114, "birefringence_at_589_nm": 0.125, "abbe_number": 35, "onset_of_direct_absorption_at_1_per_μm_eV": 4.41, "onset_above_band_gap_eV": 0.47, "onset_of_direct_absorption_at_10_per_μm_eV": 4.96, "direct_absorption_at_589_nm_per_μm": 0, "efficiency_of_an_ideal_solar_cell_0.5_μm_thick_by_direct_absorption_percent": 0.0}, "ground_state": {"method": "r²SCAN", "program": "dft", "energy_above_hull_meV_per_atom": 55, "magnetic_order": "none"}, "notes_on_the_results": {"notes": ["Every transition is moved up by 1.64 eV, which without the coupling would make the least direct gap 4.33 eV, as in HSE06. The coupling narrows r²SCAN's least direct gap by 0.34 eV, to 2.35 eV, which the shift makes 3.99 eV. It narrows r²SCAN's band gap by 0.34 eV, and the same change turns the 4.29 eV in HSE06 into 3.94 eV.", "Direct absorption that is under 1 per μm, but can still matter in a thick piece, begins at the least direct gap of 3.99 eV.", "Some polarisation reaches 1 per μm at 4.39 eV, and at 4.57 eV all of them do, a spread of 0.18 eV. By axis, it is first reached at 4.39 eV across c and 4.57 eV along c.", "Up to 11 eV, the mean ε₂, smoothed by 0.1 eV, has a peak of 2.5 at 7.0 eV.", "Without the coupling, by the same functional and shift, absorption would reach 1 per μm at 4.59 eV, which is 0.30 eV above its band gap of 4.29 eV; the spread between polarisations would be 0.12 eV; the index at 589 nm would be 1.82; the Abbe number would be 35.5; a film's efficiency would be 0.0%."]}, "run_times": {"this_property": ["HSE06 single point with band energies (15 atoms, 3×3×3 k-mesh, bands at 5 k-points): 3.6 min on 32 vCPUs (Intel Xeon).", "r²SCAN+SOC single point with band energies (15 atoms, 3×3×3 k-mesh, with a search for the band edges over many further k-points): 7.4 min on 16 vCPUs (Intel Xeon).", "r²SCAN+SOC single point with independent-particle optics (15 atoms, 50 k-points, 3,200-point k-mesh for the optics, 216 empty bands): 69 min on 32 vCPUs (Intel Xeon).", "r²SCAN single point with independent-particle optics (15 atoms, 50 k-points, 3,200-point k-mesh for the optics, 108 empty bands): 7.4 min on 16 vCPUs (Intel Xeon).", "r²SCAN single point with independent-particle optics (15 atoms, 4×4×4 k-mesh, 108 empty bands, k·p interpolation between the k-points): 22 min on 4 vCPUs (Intel Xeon).", "Together these used 44 vCPU-hours."]}}